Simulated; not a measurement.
{"material": "amorphous Hf₇₅Ti₂₅ oxide", "family": "amorphous high-κ oxides", "design": {"base": "Hf", "second": "Ti", "second_percent": 25, "third": null, "third_percent": 0, "fourth": null, "fourth_percent": 0, "nitrogen": 0}, "nominal_atomic_percent": {"Hf": 25.0, "O": 66.67, "Ti": 8.33}, "method": "One cell of this glass, which learned potentials quenched from the melt and DFT then relaxed. One cell's values scatter about the glass's. Springs kept the hot anions from pairing. So fast a quench leaves more disorder than a real glass has, and the composition may really crystallise or unmix. VASP then calculated the cells in r²SCAN+rVV10 at one k-point, without spin. A cell counts as relaxed if no force is over 0.15 eV/Å. A learned potential proposes how the ions follow a strain or a field, and directions in which it slides are pinned. That can leave one cell's modulus a fifth too high. The moduli are Voigt's averages, an upper bound. Neighbours are counted within 1.32 times the cation's usual distance to its three nearest anions, and their means are over the cations. The mean bond length averages each kind of bond's median. The formation energy is from the elements' crystals and molecules, whose runs had their own cutoff and k-meshes, with no correction. The electrons' responses are plain r²SCAN's. The spectrum is of independent electrons on a finer mesh, with the empty bands raised by HSE06's shift. Tauc's line is fitted where α is 30,000 to 200,000 per cm, and no gap is given where it ends well below the cells' lowest transitions. The index is at 633 nm, from ε∞ in a finite field, with that spectrum's dispersion.", "check_against_measurements": {"summary": "Against measurements on dense films and bulk glasses of oxides and oxynitrides, this method's mean error, and its root-mean-square error in a change, were: density 1% low and 5% (45 cases); Young's modulus 18% low and 21% (29 cases); index 1% high and 3% (34 cases); dielectric constant κ 3% low and 37% (76 cases); Tauc gap 13% low and 23% (31 cases, and 1 with no value). Over amorphous materials of all sorts, they were 1% high and 2% for 50 bond lengths, and 1% high and 13% for 53 coordination numbers. No formation energy or thermal conductivity was compared.", "properties": {"density": {"bar": "met", "least_change_taken_as_resolved": "12%"}, "Young's modulus": {"bar": "missed, with an error in a change of 21% (23% among films), against a bar of 11% and 64% for predicting no change", "least_change_taken_as_resolved": "26%"}, "refractive index": {"bar": "missed, with an error in a change of 4.1% among films, against a bar of 3.5% and 19% for predicting no change", "least_change_taken_as_resolved": "7%"}, "dielectric constant κ": {"bar": "missed, with an error in a change of 37% (45% among films), against a bar of 15% and 90% for predicting no change", "least_change_taken_as_resolved": "57%"}, "Tauc gap": {"bar": "missed, with an error in a change of 23%, against a bar of 9% and 39% for predicting no change", "least_change_taken_as_resolved": "26%"}, "mean bond length": {"bar": "missed, with an error in a change of 2.7% among films, against a bar of 2% and 22% for predicting no change", "least_change_taken_as_resolved": "4%"}, "mean coordination number": {"bar": "missed, with an error in a change of 13% (15% among films), against a bar of 10% and 69% for predicting no change", "least_change_taken_as_resolved": "17%"}}}, "atoms_in_the_cell": {"Hf": 25, "O": 68, "Ti": 9}, "density_g_per_cm3": 8.258, "youngs_modulus_gpa": 146.165, "mean_coordination": 6.324, "mean_bond_length_angstrom": 2.067, "formation_energy_ev_per_atom": -3.61, "bulk_modulus_gpa": 135.638, "shear_modulus_gpa": 55.349, "failures": [], "structure_from_the_learned_potential": {"cubic_cell_side_angstrom": 10.661, "positions_angstrom": {"Hf": [[5.791, 10.611, 6.258], [7.957, 0.223, 9.073], [7.958, 5.612, 4.464], [8.003, 8.082, 6.683], [4.155, 3.63, 0.864], [5.002, 6.416, 10.275], [0.438, 7.299, 7.937], [1.483, 4.079, 2.615], [10.436, 1.171, 1.023], [2.891, 9.082, 5.308], [2.366, 1.447, 6.706], [5.343, 2.792, 8.795], [5.081, 6.685, 7.06], [10.545, 7.673, 3.539], [1.204, 6.403, 0.581], [2.549, 9.086, 1.258], [4.731, 6.115, 3.359], [10.031, 10.611, 5.969], [9.377, 3.951, 0.007], [4.528, 3.416, 5.47], [2.093, 1.037, 3.316], [7.893, 4.954, 7.88], [10.592, 1.983, 8.46], [9.867, 3.078, 4.917], [2.061, 5.828, 5.154]], "O": [[9.77, 0.548, 9.894], [9.857, 9.518, 4.14], [1.45, 0.017, 5.233], [9.385, 3.659, 8.586], [4.776, 5.492, 1.527], [5.59, 4.468, 10.114], [8.3, 5.505, 10.027], [6.609, 6.667, 3.406], [7.943, 8.893, 8.72], [7.737, 9.956, 5.79], [1.723, 9.283, 10.059], [6.61, 7.308, 0.457], [8.378, 3.75, 3.584], [3.66, 10.405, 6.705], [6.846, 0.977, 2.749], [1.121, 5.742, 6.899], [4.184, 2.317, 7.145], [1.304, 7.768, 4.99], [9.001, 6.528, 2.756], [6.023, 0.571, 8.237], [7.328, 2.317, 9.671], [10.599, 4.85, 1.303], [0.807, 8.156, 1.767], [2.178, 8.381, 7.36], [3.876, 7.136, 5.162], [1.174, 0.322, 7.943], [3.052, 7.253, 0.461], [6.806, 0.03, 0.145], [5.951, 4.406, 4.368], [10.394, 7.34, 9.865], [4.88, 9.92, 4.554], [4.384, 8.975, 9.403], [8.998, 0.959, 7.503], [3.856, 6.227, 8.589], [3.502, 0.674, 9.224], [6.424, 6.56, 8.605], [5.977, 3.129, 2.033], [1.395, 6.125, 3.09], [6.167, 3.978, 7.382], [8.813, 8.269, 0.784], [9.173, 10.623, 1.923], [9.055, 6.67, 7.837], [2.96, 2.545, 2.23], [0.405, 2.228, 2.986], [5.811, 8.566, 6.773], [2.756, 9.75, 3.301], [3.015, 2.129, 4.859], [8.667, 2.493, 1.171], [0.343, 2.685, 10.398], [3.583, 4.937, 6.502], [4.356, 10.251, 1.226], [1.492, 0.291, 1.48], [8.89, 1.28, 4.552], [1.626, 3.065, 7.811], [3.363, 4.638, 3.938], [0.754, 4.275, 4.602], [7.047, 9.134, 2.865], [0.208, 1.922, 6.207], [2.429, 4.732, 0.98], [5.964, 1.865, 5.127], [10.029, 8.879, 6.992], [4.467, 8.004, 2.567], [6.931, 6.258, 6.178], [3.471, 3.611, 9.473], [8.777, 4.35, 6.04], [5.072, 1.906, 0.07], [1.381, 5.682, 9.327], [9.095, 7.161, 5.137]], "Ti": [[5.207, 9.593, 2.787], [2.501, 4.688, 8.305], [7.621, 7.592, 1.938], [2.625, 9.729, 8.641], [6.854, 1.802, 0.809], [8.47, 7.41, 9.854], [6.827, 2.68, 3.606], [8.349, 10.513, 3.422], [4.924, 10.554, 10.037]]}}, "structure_relaxed_by_dft": {"cubic_cell_side_angstrom": 10.635, "positions_angstrom": {"Hf": [[5.768, 10.585, 6.247], [7.945, 0.23, 9.056], [7.938, 5.602, 4.456], [7.978, 8.066, 6.671], [4.133, 3.623, 0.843], [4.974, 6.416, 10.252], [0.426, 7.286, 7.947], [1.483, 4.06, 2.612], [10.392, 1.169, 1.035], [2.893, 9.054, 5.29], [2.364, 1.444, 6.686], [5.333, 2.789, 8.763], [5.067, 6.666, 7.04], [10.508, 7.649, 3.535], [1.19, 6.388, 0.596], [2.519, 9.076, 1.229], [4.725, 6.093, 3.351], [10.032, 10.578, 5.968], [9.354, 3.943, 10.635], [4.518, 3.41, 5.452], [2.1, 1.029, 3.301], [7.88, 4.938, 7.855], [10.575, 1.98, 8.444], [9.85, 3.066, 4.906], [2.053, 5.818, 5.143]], "O": [[9.749, 0.538, 9.877], [9.837, 9.482, 4.135], [1.453, 0.007, 5.202], [9.367, 3.648, 8.559], [4.764, 5.482, 1.513], [5.569, 4.461, 10.076], [8.264, 5.488, 9.999], [6.592, 6.683, 3.422], [7.932, 8.875, 8.699], [7.716, 9.926, 5.746], [1.679, 9.193, 9.98], [6.604, 7.292, 0.441], [8.363, 3.741, 3.571], [3.656, 10.372, 6.695], [6.849, 1.004, 2.74], [1.129, 5.742, 6.898], [4.184, 2.298, 7.12], [1.316, 7.752, 4.961], [8.969, 6.5, 2.753], [6.006, 0.575, 8.224], [7.323, 2.32, 9.647], [10.572, 4.834, 1.304], [0.805, 8.145, 1.769], [2.188, 8.346, 7.319], [3.881, 7.118, 5.144], [1.159, 0.302, 7.895], [3.04, 7.24, 0.452], [6.791, 0.027, 0.148], [5.935, 4.418, 4.348], [10.351, 7.306, 9.866], [4.882, 9.867, 4.558], [4.378, 8.931, 9.389], [8.983, 0.953, 7.481], [3.835, 6.21, 8.569], [3.471, 0.658, 9.197], [6.405, 6.555, 8.587], [5.962, 3.135, 2.012], [1.387, 6.11, 3.077], [6.145, 3.98, 7.346], [8.795, 8.261, 0.806], [9.142, 10.594, 1.947], [9.031, 6.656, 7.828], [2.96, 2.532, 2.221], [0.404, 2.226, 2.991], [5.794, 8.556, 6.781], [2.804, 9.733, 3.274], [3.007, 2.121, 4.84], [8.647, 2.489, 1.175], [0.343, 2.679, 10.381], [3.572, 4.922, 6.482], [4.329, 10.227, 1.207], [1.483, 0.285, 1.467], [8.891, 1.267, 4.558], [1.628, 3.051, 7.794], [3.352, 4.621, 3.923], [0.747, 4.28, 4.595], [7.004, 9.13, 2.843], [0.226, 1.925, 6.196], [2.423, 4.721, 0.977], [5.948, 1.861, 5.104], [10.009, 8.851, 6.986], [4.449, 7.969, 2.543], [6.919, 6.252, 6.171], [3.465, 3.602, 9.434], [8.755, 4.343, 6.026], [5.062, 1.895, 0.057], [1.37, 5.66, 9.317], [9.085, 7.137, 5.137]], "Ti": [[5.153, 9.566, 2.776], [2.493, 4.688, 8.278], [7.588, 7.578, 1.94], [2.619, 9.679, 8.599], [6.831, 1.803, 0.82], [8.417, 7.393, 9.843], [6.811, 2.688, 3.594], [8.32, 10.474, 3.453], [4.912, 10.531, 9.996]]}}, "run_times": ["melt and quench on the learned potential PET-MAD-S 1.6, 3 runs (99 atoms): 8,098 to 8,302 s each on 4 vCPUs (AMD EPYC).", "r²SCAN+rVV10 relaxation in VASP, 6 runs (99 to 102 atoms): 374 to 1,012 s each on 16 vCPUs (AMD EPYC, Intel Xeon).", "r²SCAN response to a field in VASP, 4 runs (99 to 102 atoms): 956 to 1,934 s each on 16 vCPUs (AMD EPYC, Intel Xeon).", "r²SCAN+rVV10 force constants in VASP, 4 runs (99 to 102 atoms): 740 to 2,496 s each on 16 vCPUs (AMD EPYC, Intel Xeon).", "r²SCAN+rVV10 elastic constants in VASP, 6 runs (99 to 102 atoms): 1,173 to 2,904 s each on 16 vCPUs (AMD EPYC, Intel Xeon).", "HSE06 levels in VASP, 4 runs (99 to 102 atoms): 217 to 335 s each on 16 vCPUs (AMD EPYC).", "r²SCAN optical spectrum in VASP, 4 runs (99 to 102 atoms): 541 to 1,222 s each on 16 vCPUs (AMD EPYC, Intel Xeon).", "melt and quench on the learned potential PET-MAD-S 1.6 (with VASP's single points, to correct its pressure), 3 runs (99 to 102 atoms): 5,601 to 9,402 s each on 4 vCPUs (AMD EPYC, Intel Xeon)."]}